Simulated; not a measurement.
{"formula": "LaGa2Al", "space_group": "Amm2", "property": "relaxed structure and formation energy", "method": {"name": "r²SCAN", "program": "dft", "known_error": "On alloys and other crystals with few anions or none in our tests, it missed measured formation enthalpies by 0.05 eV per atom and volumes by 1.5% on average. Its competing phases and elements may have used any of our builds. Put on one zero, their energies agreed within 0.13 meV per atom in nine of ten, but about one magnetic run in fifty ended in another state."}, "notes": ["A learned potential took the relaxation's first steps, and DFT finished it. No distortion of lower symmetry was looked for, except any that an order of spins or orbitals brings, so the crystal may be unstable against one.", "The hull is built from a list of measured and predicted phases of these elements, in the same method. Most of those were relaxed by a learned potential and then loosely by DFT, which in a few left the potential's cell as it was.", "The states at the Fermi level are averaged over about 0.1 eV.", "A label such as La1 counts that element's sites, in the structure's order.", "The formation energy is relative to double hcp La, α-Ga and fcc Al."], "values": {"formation_energy_eV_per_atom": -0.604, "energy_above_hull_meV_per_atom": 64, "cohesive_energy_eV_per_atom": 3.9, "band_gap_eV": 0.0, "states_at_fermi_level_per_eV_per_atom": 0.3, "unenhanced_sommerfeld_coefficient_mJ_per_K2_per_mol_of_atoms": 0.72, "density_g_per_cm3": 5.81, "volume_Å3_per_atom": 21.83, "magnetic_order": "none", "dimensions_of_bonding": 3, "is_polar": true, "nearest_neighbours_Å": {"Al–Al": 2.71, "Ga–Al": 2.72, "Ga–Ga": 2.75, "La–Ga": 3.17}, "neighbours": {"La1": "8 Ga at 3.17 to 3.37 Å and 4 Al at 3.23 Å [distorted anticuboctahedron]", "La2": "8 Ga (2 at 3.19, 4 at 3.20 and 2 at 3.35 Å) and 4 Al (2 at 3.36 and 2 at 3.39 Å) [distorted anticuboctahedron]", "Ga1": "2 Ga at 2.75 Å, 4 Al at 2.76 Å and 4 La (2 at 3.19 and 2 at 3.35 Å)", "Ga2": "2 Al at 2.74 Å, 4 Ga at 2.77 Å and 4 La (2 at 3.17 and 2 at 3.35 Å)", "Ga3": "2 Al at 2.72 Å, 4 Ga (1 at 2.75, 1 at 2.76 and 2 at 2.77 Å) and 4 La (2 at 3.20, 1 at 3.36 and 1 at 3.37 Å)", "Al": "1 Al at 2.71 Å, 5 Ga (2 at 2.72, 1 at 2.74 and 2 at 2.76 Å) and 4 La (2 at 3.23, 1 at 3.36 and 1 at 3.39 Å)"}, "lowest_mixture_of_other_formulas": [{"formula": "LaGa2Al2", "space_group": "I4/mmm", "share_of_atoms": 0.625, "formation_energy_eV_per_atom": -0.551, "structure_is_from": "the Materials Project"}, {"formula": "LaGa2", "space_group": "P6/mmm", "share_of_atoms": 0.375, "formation_energy_eV_per_atom": -0.819, "structure_is_from": "the Materials Project"}], "energy_above_that_mixture_meV_per_atom": 48}, "structure": {"cell": {"a": 4.502, "b": 6.671, "c": 11.627}, "sites": [["La", "2a", 0, 0, 0], ["La", "2b", 0.5, 0, 0.3364], ["Ga", "2a", 0, 0, 0.5309], ["Ga", "2b", 0.5, 0, 0.8078], ["Ga", "4d", 0, 0.207, 0.7353], ["Al", "4e", 0.5, 0.2034, 0.6033]], "relaxed_in": "r²SCAN", "before_relaxation": {"source": "a calculated one from the Open Quantum Materials Database", "space_group": "Amm2", "cell": {"a": 4.533, "b": 6.65, "c": 11.597}, "sites": [["La", "2a", 0, 0, 0], ["La", "2b", 0.5, 0, 0.3367], ["Ga", "2a", 0, 0, 0.5285], ["Ga", "2b", 0.5, 0, 0.8101], ["Ga", "4d", 0, 0.2121, 0.7366], ["Al", "4e", 0.5, 0.2067, 0.602]]}}, "notes_on_the_results": {"notes": ["The crystal lies 64 meV per atom above another structure of this formula, one built by analogy with a form of LaZn₂Al, in space group C2/m. That structure has a formation energy of −0.667 eV per atom and 21.7 Å³ per atom, and is listed with 8 atoms in its primitive cell. On its own mesh of k-points, that structure's gap is zero in r²SCAN.", "No moments survive from a start with parallel spins."]}, "run_times": {"relaxation_and_ground_state": ["The learned potential PET-MAD, first guess at the structure, which DFT may not use (8 atoms): 14 s on 4 vCPUs (AMD EPYC).", "r²SCAN single point, 4 runs (8 atoms): from 12 s (192 k-points, light settings) to 53 s (480 k-points) on 4 vCPUs (Intel Xeon), summing to 2.1 min.", "r²SCAN relaxation, 2 runs (8 atoms): 11 s (252 k-points, 5 steps) and 18 s (480 k-points, 4 steps) on 16 vCPUs (Intel Xeon).", "r²SCAN single point with band energies (8 atoms, 240 k-points, bands at 219 k-points): 15 s on 16 vCPUs (Intel Xeon).", "Together these used 21 vCPU-minutes."]}}